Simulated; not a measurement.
{"material": "amorphous Si₈₂B₁₈ oxynitride with 31% N", "family": "silicate glasses and oxynitrides", "design": {"base": "Si", "second": "B", "second_percent": 18, "third": null, "third_percent": 0, "fourth": null, "fourth_percent": 0, "nitrogen": 31}, "nominal_atomic_percent": {"B": 6.78, "N": 19.32, "O": 43.0, "Si": 30.9}, "method": "The learned potential PET-MAD-S 1.6 cooled 6 melts of about 98 atoms (starting temperature 4200 to 4400 K) at 120 K/ps, with its pressure corrected to DFT's, to 45% of their starting temperature, and then to 300 K in a few ps. r²SCAN+rVV10 then relaxed each glass's atoms and volume at 0 K. Springs kept the hot anions from pairing. So fast a quench leaves more disorder than a real glass has, and the composition may really crystallise or unmix. VASP then calculated the cells in r²SCAN+rVV10 at one k-point, without spin. A cell counts as relaxed if no force is over 0.15 eV/Å. A learned potential proposes how the ions follow a strain or a field, and directions in which it slides are pinned. That can leave one cell's modulus a fifth too high. The moduli are Voigt's averages, an upper bound. Neighbours are counted within 1.32 times the cation's usual distance to its three nearest anions, and their means are over the cations. The mean bond length averages each kind of bond's median. The formation energy is from the elements' crystals and molecules, whose runs had their own cutoff and k-meshes, with no correction. The electrons' responses are plain r²SCAN's. The spectrum is of independent electrons on a finer mesh, with the empty bands raised by HSE06's shift. Tauc's line is fitted where α is 30,000 to 200,000 per cm, and no gap is given where it ends well below the cells' lowest transitions. The index is at 633 nm, from ε∞ in a finite field, with that spectrum's dispersion.", "check_against_measurements": {"summary": "Against measurements on dense films and bulk glasses of oxides and oxynitrides, this method's mean error, and its root-mean-square error in a change, were: density 1% low and 5% (45 cases); Young's modulus 18% low and 21% (29 cases); index 1% high and 3% (34 cases); dielectric constant κ 3% low and 37% (76 cases); Tauc gap 13% low and 23% (31 cases, and 1 with no value). Over amorphous materials of all sorts, they were 1% high and 2% for 50 bond lengths, and 1% high and 13% for 53 coordination numbers. No formation energy or thermal conductivity was compared.", "properties": {"density": {"bar": "met", "least_change_taken_as_resolved": "12%"}, "Young's modulus": {"bar": "missed, with an error in a change of 21% (23% among films), against a bar of 11% and 64% for predicting no change", "least_change_taken_as_resolved": "26%"}, "refractive index": {"bar": "missed, with an error in a change of 4.1% among films, against a bar of 3.5% and 19% for predicting no change", "least_change_taken_as_resolved": "7%"}, "dielectric constant κ": {"bar": "missed, with an error in a change of 37% (45% among films), against a bar of 15% and 90% for predicting no change", "least_change_taken_as_resolved": "57%"}, "Tauc gap": {"bar": "missed, with an error in a change of 23%, against a bar of 9% and 39% for predicting no change", "least_change_taken_as_resolved": "26%"}, "mean bond length": {"bar": "missed, with an error in a change of 2.7% among films, against a bar of 2% and 22% for predicting no change", "least_change_taken_as_resolved": "4%"}, "mean coordination number": {"bar": "missed, with an error in a change of 13% (15% among films), against a bar of 10% and 69% for predicting no change", "least_change_taken_as_resolved": "17%"}}}, "caution": "Some of these results are doubtful; see the notes after them.", "density_g_per_cm3": {"mean": 2.416, "standard_error": 0.031, "cells": 6}, "youngs_modulus_gpa": {"mean": 104.895, "standard_error": 4.392, "cells": 6}, "refractive_index": {"mean": 1.628, "standard_error": 0.005, "cells": 4}, "static_dielectric_constant": {"mean": 4.804, "standard_error": 0.048, "cells": 4}, "tauc_gap_ev": {"mean": 5.991, "standard_error": 0.078, "cells": 4}, "mean_coordination": {"mean": 3.806, "standard_error": 0.015, "cells": 6}, "mean_bond_length_angstrom": {"mean": 1.631, "standard_error": 0.001, "cells": 6}, "formation_energy_ev_per_atom": {"mean": -2.204, "standard_error": 0.011, "cells": 6}, "reuss_lower_bound_on_youngs_modulus_gpa": 97.366, "neighbours": {"B": {"N": {"number": 1.55, "median_distance_angstrom": 1.446}, "O": {"number": 1.3, "median_distance_angstrom": 1.37}}, "N": {"B": {"number": 0.544, "median_distance_angstrom": 1.446}, "Si": {"number": 2.368, "median_distance_angstrom": 1.728}}, "O": {"B": {"number": 0.206, "median_distance_angstrom": 1.37}, "Si": {"number": 1.822, "median_distance_angstrom": 1.628}}, "Si": {"N": {"number": 1.484, "median_distance_angstrom": 1.728}, "O": {"number": 2.533, "median_distance_angstrom": 1.628}}}, "spectrum": {"note": "Near and below the gap it includes the defect states that so fast a quench leaves.", "photon_energy_ev": [5.0, 5.5, 6.0, 6.5, 7.0, 7.5, 8.0, 8.5, 9.0], "epsilon_2": [0.008, 0.029, 0.081, 0.115, 0.285, 0.548, 0.971, 1.146, 1.485]}, "notes_on_the_results": {"known_limit": "Over the 6 cells of amorphous Si₈₂B₁₈ oxynitride with 31% N, 7 of the 40 B atoms have only two neighbours. The learned potential's fast quench often leaves such atoms, so boron's coordination here, and the properties that depend on it, needn't be a real glass's.", "remarks": ["HSE06's highest filled and lowest empty levels at Γ, which may be a defect's, lie 4.36, 5.01, 5.17, 4.99 eV apart in the cells. It puts the six levels on each side of the gap 0.98 eV further apart, on average, than r²SCAN does.", "Tauc's line is fitted to the cells' mean r²SCAN spectrum of independent electrons, raised by that much, where α is 30,000 to 200,000 cm⁻¹. α first reaches 10,000 cm⁻¹ at 5.60 eV and 100,000 cm⁻¹ at 7.40 eV.", "The cells' own indices are 1.619, 1.628, 1.641, 1.624, and those cells' mean density is 2.438 g/cm³."]}, "run_times": ["melt and quench on the learned potential PET-MAD-S 1.6 (with VASP's single points, to correct its pressure), 6 runs (96 to 101 atoms): 2,788 to 2,991 s each on 4 vCPUs (Intel Xeon).", "r²SCAN+rVV10 relaxation in VASP, 6 runs (96 to 101 atoms): 228 to 441 s each on 16 vCPUs (AMD EPYC, Intel Xeon).", "r²SCAN response to a field in VASP, 4 runs (96 to 98 atoms): 1,190 to 1,359 s each on 16 vCPUs (AMD EPYC).", "r²SCAN+rVV10 force constants in VASP, 4 runs (96 to 98 atoms): 337 to 572 s each on 16 vCPUs (AMD EPYC, Intel Xeon).", "r²SCAN+rVV10 elastic constants in VASP, 6 runs (96 to 101 atoms): 803 to 1,192 s each on 16 vCPUs (AMD EPYC, Intel Xeon).", "HSE06 levels in VASP, 4 runs (96 to 98 atoms): 84 to 134 s each on 16 vCPUs (AMD EPYC, Intel Xeon).", "r²SCAN optical spectrum in VASP, 4 runs (96 to 98 atoms): 352 to 579 s each on 16 vCPUs (AMD EPYC, Intel Xeon).", "r²SCAN response to a field in VASP (again, by damped steps, as the Born charges had missed their sum rule) (98 atoms): 1,971 s on 16 vCPUs (Intel Xeon)."]}